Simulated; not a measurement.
{"formula": "Th7Ir3", "space_group": "P6_3mc", "property": "surface energy and work function", "of": {"face": "(1 0 -1 1)", "terminations": ["Ir, with 2 Th (out of 3 Th) at 0.29 Å and 2 Th at 0.46 Å beneath it as cut", "Th (out of 3 Th), with Th at 1.69 Å beneath it as cut"]}, "method": {"name": "r²SCAN on a slab", "program": "dft", "known_error": "In our r²SCAN tests, work functions were 0.2 eV too low on average and up to 0.7 (37 faces of 16 crystals), and five elements' mean surface energies within 21% of measurement; compounds' are untested."}, "notes": ["The surface stress is rough: in our test on one face of a metal, it went from 0.8 to 1.9 N/m with the mesh and the thickness.", "The cut isn't flat, but goes round some atoms.", "The cut breaks 28.6 Th–Th (3.49 to 3.89 Å) and 13.9 Th–Ir (2.88 to 3.66 Å) bonds per nm², for the two new faces together.", "The slab's two sides differ, so its energy and stress are their means, and any pair of numbers is in the order of the terminations.", "The slab is bare and stoichiometric. A learned potential (PET-OMat) chose its cut and starting positions, from which r²SCAN relaxed it, with its middle held. A reconstruction may have been missed, and no other thickness was tried.", "The values leave out spin–orbit coupling."], "structure": {"cell": {"a": 10.056, "c": 6.332}, "sites": [["Th", "2b", "1/3", "2/3", 0], ["Th", "6c", 0.1279, 0.8721, 0.1917], ["Th", "6c", 0.4577, 0.5423, 0.4896], ["Ir", "6c", 0.1872, 0.8128, 0.7468]], "relaxed_in": "r²SCAN", "starting_structure": "a calculated one from the Materials Project", "slab": {"atoms": 60, "thickness_A": 15.4, "surface_cell": {"a": 10.06, "b": 11.88, "gamma": 65.0}}}, "values": {"mean_surface_energy_J_per_m2": 1.31, "work_function_eV": [3.12, 2.94], "mean_tensile_surface_stress_averaged_over_directions_N_per_m": 1.2, "outer_atoms_move_out_from_slab_middle_A": [{"Ir": -0.5}, {"Th": -0.4}]}, "ground_state": {"method": "r²SCAN", "program": "dft", "energy_above_hull_meV_per_atom": 0, "magnetic_order": "none"}, "notes_on_the_results": {"notes": ["Another cut of this face gives 1.32 J/m², as the mean of its two sides."]}, "run_times": {"this_property": ["The learned potential PET-OMat, first guess at the structure, which DFT may not use (20 atoms): 9 s on 4 vCPUs (Intel Xeon).", "The learned potential PET-OMat, screening and relaxations of candidate slabs, 3 runs (at most 112 atoms): from 55 s (1 face) to 2.8 min (11 faces) on 16 vCPUs (AMD EPYC), summing to 4.8 min.", "r²SCAN relaxation in a fixed cell, 4 runs (cell with vacuum): from 2.0 min (40 atoms, 16 k-points, 7 steps) to 7.0 min (60 atoms, 16 k-points, 7 steps) on 16 vCPUs, summing to 16 min.", "r²SCAN single point, 7 runs: from 70 s (20 atoms, 432 k-points) to 5.6 min (60 atoms, 36 k-points, cell with vacuum) on 16 vCPUs, summing to 20 min.", "Together these used 11 vCPU-hours.", "These runs were for 4 cuts of its faces together."]}}